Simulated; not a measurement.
{"subject": "A step of wet etching: the Si–H bond of SiHF₂–H, attacked in water by HF, with 3 further water molecules", "context": "The molecule can be a dissolved product of etching. The etchant is met in dilute HF. Clusters and etchants are crossed systematically, so this needn't be a workable etch, and one step's rate isn't a film's etch rate.", "cluster_smiles": "F[SiH:1](F)[H:2]", "etchant_smiles": "[FH:3]", "numbered_atoms": "1 is the centre, 2 leaves it, and 3 or an atom like it attacks. Protons on N, O, S and halogens are free to move, so the names are of the starting forms.", "total_charge": 0, "method": {"search": "A learned potential (OrbMol-v2), with a correction for the solvent that we fitted to DFT, searched at random for the complexes, intermediates and saddles, with protons passing directly or by way of the other molecules. It kept only paths on which the named etchant breaks the named bond, though a water may bind the centre too, and which leave the cluster's other bonds whole. So an attack by another of the molecules, on another bond or on a capping group may be faster. Most of that search ran on a quicker network that we taught to copy the potential, which then refined the lowest. All structures are closed shells, so no path by way of radicals, or of the solid's own electrons and holes, was searched.", "structures_and_vibrations": "B3LYP-D4 in PySCF, in a C-PCM continuum of water with SMD's radii (but at least 2 Å for metals), then converged the lowest candidates, followed each saddle downhill to both its ends by relaxations in short steps, and gave the vibrations, by differences of its forces. Its basis is def2-SVP on H to F, and def2-TZVP on heavier atoms without the main groups' f functions, with diffuse functions on N, chalcogens and halogens. Every structure, vibration and energy here is from DFT or beyond. ", "energies": "Final energies are single points by PySCF, in the def2-TZVPD basis with density fitting, in SMD's continuum of water at 25 °C, with SMD18's radii for Br and I and at least 2 Å for each metal. Elements past Kr have def2's scalar-relativistic core potentials, and there is no other relativity, no spin–orbit coupling and no counterpoise correction. The second continuum is C-PCM, with 1.2 times the van der Waals radii (1.32 Å for H, and at least 2.4 Å for metals) and no surface tensions. The values in a vacuum are on the same structures. There most ions with two or more negative charges don't bind their last electrons, which only the basis holds in. CCSD(T) is a composite estimate of its basis limit in a vacuum, with ωB97M-V's solvation energy added: Hartree–Fock in quadruple zeta, MP2's correlation extrapolated from triple and quadruple zeta (both by PySCF), and Psi4's DLPNO-CCSD(T) less its local MP2 in triple zeta, with its normal cut-offs, but for a tight one on pairs and looser ones on triples. The bases are jun-cc-pV(n+d)Z for H, B to F and Al to Cl, cc-pwCVnZ for the d block, and aug-cc-pwCVnZ less its highest diffuse shell for the heavier p block, with core potentials from Cu on. The d block's outer cores and the heavier p block's d shells are correlated, and other cores are frozen. On 14 small reactions of ours, the local approximation was 0.014 eV (0.6% of their mean size) from canonical CCSD(T) on average, and at most 0.04 eV (3%), and bound every complex a little too weakly.", "charges_and_bond_orders": "Charges, Wiberg's bond orders (both in intrinsic atomic orbitals) and frontier levels are ωB97M-V's in SMD. Atoms are numbered by their lines in that point's own structure, and angles are in degrees.", "free_energies": "A free energy adds to each method's energy the zero-point and thermal terms of a rigid rotor and harmonic oscillator, with Grimme's free-rotor entropy for soft modes, at 1 mol/L. Each state is the lowest arrangement that was found for it, with no symmetry number or entropy of conformers, so values are for one bond. Changes of conformer and of hydrogen bonds, the moves of protons away from an intermediate's centre or within the reactants' and products' complexes, and a metal's uptake of water are all taken to be fast.", "barriers_and_rates": "The barrier is the largest rise in free energy along the path, from the separate reactants, their complex, or any intermediate that is reached before that rise's top. B3LYP-D4, with estimated thermal terms, judges which minima off the path are so reached. But where such a minimum seemed deep enough to raise the barrier, and its way in lay within about 30 kJ/mol of that top, ωB97M-V at 25 °C settles it for all methods. Every method's barrier is along the path that is lowest by ωB97M-V, which needn't be its own lowest. Rates are Eyring's, with no tunnelling or recrossing. The continuum is that of pure water at 25 °C at every temperature, which is a rough stand-in for a hot or concentrated bath, and its own entropy is counted in the energy. Bringing molecules together costs a gas's entropy here, so a barrier from the separate reactants probably grows too fast with temperature, by roughly 15 kJ/mol in 100 K, and these rates give no reliable activation energy."}, "known_errors": "These calculations missed their check against measurements, in every method. On 31 measured rates of molecules in water, ωB97M-V's barriers are 13 kJ/mol (17%) off on average, which is over a hundredfold in rate. It orders 49 of 53 clearly different pairs of molecules' rates rightly, but its differences are about as far off as the measured ones are large. Against 19 etch rates of Si, Ge and their compounds, each taken as one site's barrier, it's 27 kJ/mol (30%) off, and orders only 16 of 21 clear pairs rightly, so it doesn't predict selectivities. Its 22 activation energies are 30 kJ/mol (51%) too low on average. No molecule tested an oxidation, fluoride's attack on Si, or any bond of Si or Ge but Si–O, and nothing tested HfO₂, ZrO₂, a low-k film or any III–V compound but AlN. For Si–Si and Si–H bonds, ωB97M-V's barriers are 4 kJ/mol (5%) off on average against five etch rates of silicon, in baths with no oxidant. In our own tests, three new searches in place of the one, with an earlier and less thorough way of following them up, moved 102 barriers by 4 kJ/mol (6%) on average, 13 of them by over 10, and by at most 26. Converging and vibrating the structures again in a triple-zeta basis on every atom moved 21 smaller cases' barriers by 1.2 kJ/mol (1.4%) on average, and by at most 4. The forces leave out the grid's response. Adding it, on a finer grid, moved 34 structures' free energies by 0.3 kJ/mol on average (0.4% of a typical barrier), and by at most 3.", "separate_reactants": {"about": "The zero of every level is the cluster alone at 1 mol/L, and the etchant together with its waters at 1 mol/L, each in the continuum.", "cluster": {"centre": "Si2", "centre's_charge": 1.54, "centre's_neighbours": [{"atoms": "Si2–H4", "group": "H, which leaves", "length_ang": 1.468, "bond_order": 0.89, "charge": -0.19}, {"atoms": "Si2–F1", "group": "F", "length_ang": 1.61, "bond_order": 0.64, "charge": -0.59, "hydrogen_bonds_accepted": 0, "angle_from_the_leaving_atom": 108}, {"atoms": "Si2–F3", "group": "F", "length_ang": 1.611, "bond_order": 0.64, "charge": -0.59, "hydrogen_bonds_accepted": 0, "angle_from_the_leaving_atom": 108}, {"atoms": "Si2–H5", "group": "H", "length_ang": 1.468, "bond_order": 0.89, "charge": -0.19, "angle_from_the_leaving_atom": 117}], "highest_filled_eV": -12.052, "lowest_empty_eV": 1.12}, "etchant_with_its_waters": {"molecules": "HF + 3 H₂O", "highest_filled_eV": -11.694}}, "mechanism": "associative: the centre takes a new group, and the bond breaks afterwards", "lowest_path_found": [{"point": "the reactants' complex", "molecules": "SiH₂F₂ + HF + 3 H₂O", "free_energy_at_25_C_kJ_per_mol": {"ωB97M-V": 24.3, "PBE0-D3(BJ)": 25.3, "r²SCAN-D4": 20.7, "LC-ωPBE-D3(BJ)": 26.0, "CCSD(T)": 29.6, "ωB97M-V in C-PCM": 28.7}, "energy_without_thermal_terms_by_ωB97M-V_kJ_per_mol": -18.8, "centre": "Si2", "centre's_charge": 1.51, "centre's_neighbours": [{"atoms": "Si2–H4", "group": "H, which leaves", "length_ang": 1.464, "bond_order": 0.89, "charge": -0.19}, {"atoms": "Si2–F1", "group": "F", "length_ang": 1.614, "bond_order": 0.63, "charge": -0.59, "hydrogen_bonds_accepted": 0, "angle_from_the_leaving_atom": 111}, {"atoms": "Si2–F3", "group": "F", "length_ang": 1.625, "bond_order": 0.61, "charge": -0.6, "hydrogen_bonds_accepted": 0, "angle_from_the_leaving_atom": 105}, {"atoms": "Si2–H9", "group": "H", "length_ang": 1.464, "bond_order": 0.89, "charge": -0.19, "angle_from_the_leaving_atom": 120}]}, {"point": "saddle 1", "what": "Between the two ends of its descents, Si2–F5 forms, H10 moves from F5 to O6 and H12 moves from O6 to O7.", "unstable_mode_per_cm": "100i", "that_mode_mostly_changes": ["Si2–F5", "O6–H10", "F5–H10"], "free_energy_at_25_C_kJ_per_mol": {"ωB97M-V": 26.7, "PBE0-D3(BJ)": 27.6, "r²SCAN-D4": 21.6, "LC-ωPBE-D3(BJ)": 28.3, "CCSD(T)": 33.7, "ωB97M-V in C-PCM": 32.0}, "energy_without_thermal_terms_by_ωB97M-V_kJ_per_mol": -18.2, "centre": "Si2", "centre's_charge": 1.5, "centre's_neighbours": [{"atoms": "Si2–H4", "group": "H, which leaves", "length_ang": 1.463, "bond_order": 0.89, "charge": -0.19}, {"atoms": "Si2–F1", "group": "F", "length_ang": 1.632, "bond_order": 0.59, "charge": -0.61, "hydrogen_bonds_accepted": 0, "angle_from_the_leaving_atom": 104}, {"atoms": "Si2–F3", "group": "F", "length_ang": 1.616, "bond_order": 0.62, "charge": -0.59, "hydrogen_bonds_accepted": 0, "angle_from_the_leaving_atom": 112}, {"atoms": "Si2–F5", "group": "FH", "length_ang": 2.461, "bond_order": 0.12, "charge": -0.57, "hydrogen_bonds_accepted": 1, "angle_from_the_leaving_atom": 75}, {"atoms": "Si2–H9", "group": "H", "length_ang": 1.464, "bond_order": 0.88, "charge": -0.19, "angle_from_the_leaving_atom": 122}], "other_changing_bonds": [{"atoms": "F5–H10", "length_ang": 1.127, "bond_order": 0.42}, {"atoms": "O6–H10", "length_ang": 1.226, "bond_order": 0.4}]}, {"point": "intermediate 1", "what": "an adduct", "molecules": "SiH₂F₃⁻ + H₃O⁺ + 2 H₂O", "free_energy_at_25_C_kJ_per_mol": {"ωB97M-V": 7.8, "PBE0-D3(BJ)": 9.4, "r²SCAN-D4": 5.3, "LC-ωPBE-D3(BJ)": 8.5, "CCSD(T)": 16.3, "ωB97M-V in C-PCM": 19.8}, "energy_without_thermal_terms_by_ωB97M-V_kJ_per_mol": -43.5, "centre": "Si2", "centre's_charge": 1.49, "centre's_neighbours": [{"atoms": "Si2–H4", "group": "H, which leaves", "length_ang": 1.478, "bond_order": 0.86, "charge": -0.24}, {"atoms": "Si2–F1", "group": "F", "length_ang": 1.801, "bond_order": 0.41, "charge": -0.62, "hydrogen_bonds_accepted": 1, "angle_from_the_leaving_atom": 88}, {"atoms": "Si2–F3", "group": "F", "length_ang": 1.662, "bond_order": 0.56, "charge": -0.59, "hydrogen_bonds_accepted": 1, "angle_from_the_leaving_atom": 116}, {"atoms": "Si2–F5", "group": "F", "length_ang": 1.71, "bond_order": 0.49, "charge": -0.67, "hydrogen_bonds_accepted": 0, "angle_from_the_leaving_atom": 92}, {"atoms": "Si2–H9", "group": "H", "length_ang": 1.477, "bond_order": 0.86, "charge": -0.23, "angle_from_the_leaving_atom": 127}]}, {"point": "saddle 2", "what": "Between the two ends of its descents, Si2–H4 breaks and H12 moves from O6 to H4.", "unstable_mode_per_cm": "680i", "that_mode_mostly_changes": ["O6–H12", "H4–H12"], "free_energy_at_25_C_kJ_per_mol": {"ωB97M-V": 55.8, "PBE0-D3(BJ)": 50.5, "r²SCAN-D4": 35.5, "LC-ωPBE-D3(BJ)": 59.4, "CCSD(T)": 60.9, "ωB97M-V in C-PCM": 61.2}, "energy_without_thermal_terms_by_ωB97M-V_kJ_per_mol": 13.9, "centre": "Si2", "centre's_charge": 1.72, "centre's_neighbours": [{"atoms": "Si2–H4", "group": "H₂, which leaves", "length_ang": 1.741, "bond_order": 0.33, "charge": -0.23}, {"atoms": "Si2–F1", "group": "F", "length_ang": 1.626, "bond_order": 0.6, "charge": -0.59, "hydrogen_bonds_accepted": 1, "angle_from_the_leaving_atom": 86}, {"atoms": "Si2–F3", "group": "F", "length_ang": 1.652, "bond_order": 0.57, "charge": -0.62, "hydrogen_bonds_accepted": 0, "angle_from_the_leaving_atom": 179}, {"atoms": "Si2–F5", "group": "F", "length_ang": 1.626, "bond_order": 0.6, "charge": -0.58, "hydrogen_bonds_accepted": 1, "angle_from_the_leaving_atom": 86}, {"atoms": "Si2–H9", "group": "H", "length_ang": 1.466, "bond_order": 0.84, "charge": -0.2, "angle_from_the_leaving_atom": 82}], "other_changing_bonds": [{"atoms": "H4–H12", "length_ang": 0.934, "bond_order": 0.48}, {"atoms": "O6–H12", "length_ang": 1.333, "bond_order": 0.33}]}, {"point": "the products' complex", "molecules": "SiH₂OF₃⁻ + H₃O⁺ + H₂ + H₂O", "free_energy_at_25_C_kJ_per_mol": {"ωB97M-V": -78.9, "PBE0-D3(BJ)": -69.9, "r²SCAN-D4": -88.2, "LC-ωPBE-D3(BJ)": -75.2, "CCSD(T)": -71.9, "ωB97M-V in C-PCM": -70.5}, "energy_without_thermal_terms_by_ωB97M-V_kJ_per_mol": -111.6, "centre": "Si2", "centre's_charge": 1.77, "centre's_neighbours": [{"atoms": "Si2–H4", "group": "H₂, which leaves", "length_ang": 4.386, "bond_order": 0, "charge": 0.01}, {"atoms": "Si2–F1", "group": "F", "length_ang": 1.642, "bond_order": 0.59, "charge": -0.61, "hydrogen_bonds_accepted": 0}, {"atoms": "Si2–F3", "group": "F", "length_ang": 1.731, "bond_order": 0.47, "charge": -0.63, "hydrogen_bonds_accepted": 1}, {"atoms": "Si2–F5", "group": "F", "length_ang": 1.71, "bond_order": 0.5, "charge": -0.66, "hydrogen_bonds_accepted": 0}, {"atoms": "Si2–O6", "group": "OH", "length_ang": 1.694, "bond_order": 0.65, "charge": -0.84, "hydrogen_bonds_accepted": 1}, {"atoms": "Si2–H9", "group": "H", "length_ang": 1.473, "bond_order": 0.83, "charge": -0.25}]}], "barrier": {"at_25_C_kJ_per_mol": {"ωB97M-V": 55.8, "PBE0-D3(BJ)": 50.5, "r²SCAN-D4": 35.5, "LC-ωPBE-D3(BJ)": 59.4, "CCSD(T)": 60.9, "ωB97M-V in C-PCM": 61.2}, "range_over_the_methods_kJ_per_mol": 25.7, "that_range_as_percent_of_ωB97M-V's_barrier": 46, "by_ωB97M-V_it_runs": "from the separate reactants to saddle 2", "its_parts_by_ωB97M-V_kJ_per_mol": {"energy_in_a_vacuum": 13.3, "the_continuum": 0.6, "zero_point_energy": -1.4, "thermal_enthalpy": 2.4, "minus_T_times_entropy": 40.8}, "the_same_rise_by_the_structures'_B3LYP-D4_kJ_per_mol": 69.4}, "rates": [{"celsius": 25, "barrier_by_ωB97M-V_kJ_per_mol": 55.8, "log10_of_the_rate_per_second_with_1_mol_per_L_of_etchant": {"ωB97M-V": 3.0, "PBE0-D3(BJ)": 3.9, "r²SCAN-D4": 6.6, "LC-ωPBE-D3(BJ)": 2.4, "CCSD(T)": 2.1, "ωB97M-V in C-PCM": 2.1}, "log10_of_the_dilute_rate_constant_from_the_separate_reactants_by_ωB97M-V_L_per_mol_s": 3.0}, {"celsius": 80, "barrier_by_ωB97M-V_kJ_per_mol": 63.9, "log10_of_the_rate_per_second_with_1_mol_per_L_of_etchant": {"ωB97M-V": 3.4, "PBE0-D3(BJ)": 4.2, "r²SCAN-D4": 6.4, "LC-ωPBE-D3(BJ)": 2.9, "CCSD(T)": 2.7, "ωB97M-V in C-PCM": 2.6}}], "other_minima": [{"point": "intermediate 2", "what": "an adduct", "molecules": "SiH₄OF₂ + HF + 2 H₂O", "free_energy_at_25_C_kJ_per_mol": {"ωB97M-V": 22.4, "PBE0-D3(BJ)": 22.6, "r²SCAN-D4": 21.6, "LC-ωPBE-D3(BJ)": 22.3, "CCSD(T)": 29.1, "ωB97M-V in C-PCM": 25.4}, "energy_without_thermal_terms_by_ωB97M-V_kJ_per_mol": -24.1, "centre": "Si2", "centre's_charge": 1.46, "centre's_neighbours": [{"atoms": "Si2–H4", "group": "H, which leaves", "length_ang": 1.468, "bond_order": 0.87, "charge": -0.21}, {"atoms": "Si2–F1", "group": "F", "length_ang": 1.669, "bond_order": 0.54, "charge": -0.64, "hydrogen_bonds_accepted": 0, "angle_from_the_leaving_atom": 97}, {"atoms": "Si2–F3", "group": "F", "length_ang": 1.644, "bond_order": 0.58, "charge": -0.58, "hydrogen_bonds_accepted": 1, "angle_from_the_leaving_atom": 115}, {"atoms": "Si2–O7", "group": "OH₂", "length_ang": 2.078, "bond_order": 0.31, "charge": -0.71, "hydrogen_bonds_accepted": 0, "angle_from_the_leaving_atom": 82}, {"atoms": "Si2–H9", "group": "H", "length_ang": 1.467, "bond_order": 0.88, "charge": -0.2, "angle_from_the_leaving_atom": 127}]}], "net_reaction": {"about": "That bond's reaction with the neutral reagent, between separate molecules in the continuum with no explicit water, each at 1 mol/L but for water, which is pure. Against eight measured equilibria, ωB97M-V's net reactions are 28 kJ/mol (109%) too favourable for the four in which HF replaces a borate's OH, and 6 (47%) off on average for the rest. Against the NBS tables (Wagman et al., J. Phys. Chem. Ref. Data 11, Suppl. 2, 1982), ωB97M-V in SMD hydrates a lone HF 14 kJ/mol (43%) too weakly, and a water 4 kJ/mol (16%) too strongly, which by itself makes the side with HF too high.", "smiles": "F + F[SiH2]F >> F[SiH](F)F + [H][H]", "free_energy_at_25_C_kJ_per_mol": {"ωB97M-V": -117.3, "PBE0-D3(BJ)": -109.4, "r²SCAN-D4": -126.5, "LC-ωPBE-D3(BJ)": -111.1, "CCSD(T)": -118.5, "ωB97M-V in C-PCM": -122.2}, "energy_without_thermal_terms_by_ωB97M-V_kJ_per_mol": -113.6}, "other_saddles_or_held_points": {"about": "These are the structures' own B3LYP-D4 energies, with no thermal terms, above the reactants' complex. None is on the paths above.", "list": [{"between": ["the reactants' complex", "intermediate 2"], "is_a_saddle": false, "energy_kJ_per_mol": 4.6, "changing_bonds_ang": ["Si–O 3.37"]}, {"between": ["intermediate 2", "an adduct"], "is_a_saddle": true, "energy_kJ_per_mol": 34.5, "changing_bonds_ang": ["Si–F 2.11", "F–H 1.16", "O–H 1.19"]}, {"between": ["intermediate 1", "an adduct"], "is_a_saddle": true, "energy_kJ_per_mol": 39.4, "changing_bonds_ang": ["Si–O 2.97"]}, {"between": ["the products' complex", "an adduct"], "is_a_saddle": true, "energy_kJ_per_mol": 45.5, "changing_bonds_ang": ["Si–H 1.65", "H–H 1.02", "O–H 1.20"]}, {"between": ["the reactants' complex", "an adduct"], "is_a_saddle": true, "energy_kJ_per_mol": 52.8, "changing_bonds_ang": ["Si–F 2.07", "Si–O 1.99", "F–H 1.12", "O–H 1.23"]}]}, "starts_in_the_search": 8851, "series": ["Si–H, with H or F on the centre, in which what changes is the number of F groups on the centre", "SiHF₂–H with each etchant"], "structures_ang": {"the separate cluster": ["F -1.244 -0.933 -0.143", "Si 0.039 0.036 -0.063", "F 0.400 0.158 1.502", "H 1.159 -0.624 -0.744", "H -0.354 1.363 -0.552"], "the reactants' complex": ["F 1.896 0.022 0.099", "Si 2.096 -0.918 -1.198", "F 3.712 -1.072 -1.278", "H 1.595 -2.270 -0.947", "F -0.504 -0.750 -1.127", "O -1.133 1.526 -0.889", "O -1.036 -1.241 1.574", "O -1.356 1.486 1.745", "H 1.718 -0.201 -2.417", "H -0.779 0.281 -1.058", "H -1.237 1.630 0.106", "H -0.407 2.115 -1.152", "H -0.808 -1.228 0.622", "H -0.243 -1.580 2.016", "H -1.272 0.503 1.818", "H -2.240 1.696 2.085"], "saddle 1": ["F -1.003 -1.560 3.628", "Si -0.129 -1.062 2.343", "F -1.257 -0.298 1.474", "H 0.298 -2.311 1.710", "F 1.230 -0.366 0.413", "O 0.775 1.862 -0.184", "O -0.946 1.337 -2.077", "O -0.326 -1.303 -1.677", "H 0.835 -0.124 2.920", "H 1.056 0.714 0.140", "H 1.554 2.302 -0.562", "H 0.096 1.771 -0.931", "H -0.829 0.354 -2.028", "H -1.868 1.502 -1.826", "H 0.199 -1.705 -2.385", "H 0.314 -1.113 -0.959"], "intermediate 1": ["F 0.311 1.363 -1.072", "Si -0.575 2.285 0.196", "F 0.524 1.712 1.304", "H -1.746 1.418 -0.052", "F -1.393 3.161 1.416", "O -1.168 -2.574 -1.192", "O 0.893 -1.096 -0.785", "O 1.351 -0.930 1.723", "H -0.203 3.519 -0.526", "H 0.651 -0.134 -0.972", "H -1.993 -2.114 -0.963", "H -1.266 -2.813 -2.128", "H 0.061 -1.673 -0.954", "H 1.115 -1.124 0.220", "H 2.284 -1.025 1.976", "H 1.153 0.023 1.810"], "saddle 2": ["F -0.265 -0.281 -1.979", "Si 1.219 -0.742 -1.502", "F 1.206 -2.153 -2.360", "H 1.263 0.756 -0.615", "F 1.266 -1.473 -0.050", "O -0.244 1.313 0.984", "O 0.070 -0.854 2.555", "O -2.496 0.853 -0.424", "H 2.426 -0.179 -2.114", "H -0.174 0.570 1.645", "H -1.128 1.200 0.535", "H 0.629 0.964 0.039", "H 0.605 -1.352 1.913", "H 0.648 -0.742 3.327", "H -2.057 0.485 -1.209", "H -2.970 1.635 -0.746"], "the products' complex": ["F 0.426 1.751 1.733", "Si 0.180 0.149 1.995", "F 1.411 -0.214 0.833", "H -0.766 2.541 -1.558", "F -1.055 0.505 3.122", "O -0.944 -0.612 0.980", "O 1.485 -0.250 -1.844", "O -0.804 -1.186 -1.469", "H 0.964 -0.548 3.028", "H 1.469 0.629 -2.255", "H -1.855 -0.602 1.313", "H -0.799 -2.152 -1.593", "H -0.600 1.883 -1.213", "H 1.632 -0.093 -0.883", "H -0.888 -0.989 -0.447", "H 0.143 -0.812 -1.741"], "intermediate 2": ["F 2.566 -0.550 -1.889", "Si 2.067 -0.120 -0.356", "F 1.067 1.084 -0.859", "H 1.394 -1.381 -0.023", "F -1.026 -0.297 2.169", "O -2.279 -0.948 0.247", "O 1.459 0.360 1.573", "O -1.603 0.694 -1.739", "H 3.365 0.348 0.143", "H -1.591 -0.575 1.329", "H -3.233 -0.857 0.404", "H -2.063 -0.345 -0.524", "H 1.632 1.263 1.888", "H 0.519 0.149 1.814", "H -0.668 0.908 -1.566", "H -1.605 0.267 -2.611"]}, "run_times": ["search by a learned potential (OrbMol-v2) plus a model of solvation, 2 runs (11 to 16 atoms): 238 to 833 s each on 16 vCPUs (AMD EPYC).", "convergence of saddles, with the descents to their ends, by B3LYP-D4 in C-PCM water, in PySCF, 7 runs (16 atoms): 256 to 474 s each on 4 vCPUs (AMD EPYC, Intel Xeon).", "relaxation of the lowest candidates by B3LYP-D4 in C-PCM water, in PySCF, 9 runs (2 to 16 atoms): 12 to 290 s each on 4 vCPUs (AMD EPYC, Intel Xeon).", "vibrations by B3LYP-D4 in C-PCM water, in PySCF, 6 runs (16 atoms): 110 to 229 s each on 16 vCPUs (AMD EPYC, Intel Xeon).", "def2-TZVPD single points in PySCF, in four functionals in SMD water, and in ωB97M-V also in C-PCM and a vacuum, 14 runs (2 to 16 atoms): 5 to 372 s each on 4 vCPUs (AMD EPYC, Intel Xeon).", "search by a learned potential (OrbMol-v2) plus a model of solvation, 4 runs (2 to 5 atoms): 11 to 21 s each on 4 vCPUs (AMD EPYC).", "vibrations by B3LYP-D4 in C-PCM water, in PySCF, 5 runs (2 to 11 atoms): 4 to 113 s each on 4 vCPUs (AMD EPYC)."]}